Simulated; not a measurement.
{"material": "amorphous Hf₀.₇Ta₀.₃O₂.₁₅ on Si₃Ge", "family": "amorphous insulators on silicon, germanium and other cubic channels", "design": {"channel": "Si3Ge", "host": "Hf", "guest": "Ta", "share": 0.3, "nitrogen": 0}, "what": "one cell of amorphous Hf₀.₇Ta₀.₃O₂.₁₅", "formula": "Hf23Ta10O71", "method": "Quenched from the melt with the learned potential PET-MAD, which also gave the vibrations, and relaxed with its cell in r²SCAN (our DFT code). The gap with vibrations is from one snapshot, so its difference from the gap at rest is noisy. A gap is at Γ. It passes over one filled level for every 20 anions, and up to as many empty ones that are spread over fewer than ten atoms. The optical permittivity is from r²SCAN in VASP.", "check_against_measurements": {"summary": "This method failed its check, against internal photoemission from one group on 12 channels and photoemission from seven groups on silicon. Between channels, a change in the insulator's conduction edge over the channel's valence edge was 0.68 eV off (root mean square), where 0.5 was allowed and predicting no change gives 0.70. A change of insulator was 0.69 eV off for electrons, against 0.64, and 0.87 for holes, against 0.92. Without silica, both were about twice as far off as predicting no change. Against internal photoemission, the conduction edges of insulators other than silica lay 0.5 eV too low on silicon, on average, and 0.5 eV too high on germanium. Barriers for holes were 0.7 eV too high on average, and Al₂O₃'s and HfO₂'s on silicon 0.9 to 2.3 eV too high. Nine of the alloy channels weren't compared, SiGe among them. The channel's gap, which the barrier for electrons subtracts, is unchecked, as are the density, the permittivity and the bonds.", "properties": {}}, "caveats": ["By our own rule, a cell is partly crystallised if its cations' strongest Bragg peak is over half a perfect crystal's. Glassy ones have 0.15 to 0.4 of it, and some lie between.", "The hybrid's gaps of these glasses can miss those of real films by about 2 eV either way. Silica's is 9.9 eV against a measured 8.9 (Afanas'ev and Stesmans, 2000)."], "quench_ps": 13.8, "partly_crystallised": false, "density_g_cm3": 8.446, "optical_permittivity_zz": 4.211, "gap_ev": {"r2scan": 4.407, "hse06": 5.514, "dielectric_dependent_pbe0": 6.166, "dielectric_dependent_pbe0_with_vibrations": 5.679}, "cations": {"Hf": {"anions_around": 6.478, "median_bond_angstrom": 2.12}, "Ta": {"anions_around": 5.8, "median_bond_angstrom": 1.954}}, "largest_force_left_ev_angstrom": 0.041, "structure_from_learned_potential": {"lattice_angstrom": [[11.206, 0.0, 0.0], [0.0, 11.206, 0.0], [0.0, 0.0, 11.206]], "sites_fractional": [["O", 0.7983, 0.7379, 0.9449], ["Hf", 0.77, 0.164, 0.1924], ["Hf", 0.5496, 0.3131, 0.0437], ["Hf", 0.7151, 0.383, 0.5525], ["O", 0.2085, 0.2535, 0.7931], ["O", 0.8391, 0.7904, 0.2374], ["O", 0.1707, 0.7359, 0.6285], ["Hf", 0.7323, 0.8517, 0.0854], ["Hf", 0.259, 0.3005, 0.9793], ["Ta", 0.2809, 0.7658, 0.2997], ["O", 0.4263, 0.3765, 0.7549], ["O", 0.4738, 0.4805, 0.2788], ["Hf", 0.8713, 0.0613, 0.582], ["Ta", 0.3316, 0.7223, 0.5902], ["O", 0.8053, 0.5268, 0.0838], ["O", 0.6937, 0.3377, 0.1485], ["O", 0.1095, 0.8395, 0.3064], ["O", 0.0847, 0.4923, 0.682], ["Hf", 0.5205, 0.2191, 0.7716], ["O", 0.6495, 0.2351, 0.8971], ["Ta", 0.4985, 0.0233, 0.0087], ["Hf", 0.7379, 0.9, 0.3766], ["O", 0.3084, 0.8317, 0.4502], ["O", 0.8449, 0.1851, 0.0191], ["O", 0.2709, 0.354, 0.5559], ["O", 0.6313, 0.6884, 0.1001], ["O", 0.3263, 0.5957, 0.0832], ["O", 0.7405, 0.557, 0.8036], ["O", 0.7844, 0.0577, 0.7511], ["Hf", 0.5453, 0.5167, 0.757], ["O", 0.5596, 0.3407, 0.4835], ["O", 0.579, 0.466, 0.9504], ["Ta", 0.2356, 0.9014, 0.9756], ["O", 0.4477, 0.7152, 0.2724], ["O", 0.3388, 0.0383, 0.0443], ["O", 0.6409, 0.3615, 0.7113], ["O", 0.1929, 0.9954, 0.8369], ["Hf", 0.821, 0.2107, 0.8437], ["O", 0.9749, 0.9375, 0.7233], ["O", 0.6579, 0.9196, 0.9275], ["O", 0.8389, 0.5194, 0.5908], ["O", 0.3639, 0.5883, 0.7072], ["Ta", 0.5664, 0.168, 0.4556], ["O", 0.7636, 0.2106, 0.5523], ["O", 0.1346, 0.1982, 0.0641], ["O", 0.3005, 0.8282, 0.1419], ["Hf", 0.0809, 0.2789, 0.2157], ["O", 0.0421, 0.9679, 0.5101], ["O", 0.4321, 0.8299, 0.6619], ["Hf", 0.7626, 0.6907, 0.5801], ["O", 0.9011, 0.3071, 0.2467], ["O", 0.7092, 0.4883, 0.3691], ["Ta", 0.259, 0.2231, 0.4575], ["O", 0.9418, 0.5252, 0.2905], ["O", 0.8649, 0.0379, 0.3927], ["O", 0.0533, 0.6713, 0.1229], ["O", 0.1327, 0.1491, 0.3512], ["O", 0.609, 0.5725, 0.5883], ["O", 0.7403, 0.9872, 0.2048], ["Hf", 0.309, 0.4754, 0.2235], ["O", 0.8121, 0.8823, 0.5493], ["O", 0.2316, 0.4561, 0.8962], ["O", 0.2264, 0.1188, 0.5878], ["O", 0.6681, 0.7334, 0.4243], ["O", 0.9961, 0.5621, 0.8973], ["Hf", 0.4532, 0.7286, 0.0796], ["Hf", 0.0335, 0.0009, 0.3368], ["Hf", 0.9945, 0.0681, 0.0203], ["Ta", 0.8041, 0.4493, 0.2355], ["O", 0.4109, 0.8487, 0.9407], ["O", 0.6075, 0.0, 0.4297], ["Hf", 0.545, 0.5918, 0.3943], ["O", 0.8866, 0.3628, 0.7824], ["O", 0.2164, 0.3449, 0.3234], ["Hf", 0.1419, 0.5929, 0.9989], ["O", 0.586, 0.1379, 0.0998], ["Hf", 0.0153, 0.8107, 0.594], ["O", 0.9659, 0.1049, 0.1966], ["O", 0.3919, 0.6122, 0.4789], ["O", 0.5462, 0.6743, 0.8789], ["Hf", 0.2548, 0.4379, 0.7156], ["O", 0.5268, 0.1375, 0.6176], ["O", 0.0, 0.1722, 0.6331], ["Hf", 0.8274, 0.8772, 0.815], ["O", 0.1093, 0.9424, 0.0734], ["O", 0.3799, 0.346, 0.109], ["O", 0.0006, 0.1451, 0.8586], ["O", 0.8771, 0.939, 0.9825], ["O", 0.2093, 0.6167, 0.308], ["O", 0.193, 0.7478, 0.9234], ["Ta", 0.1262, 0.1197, 0.7329], ["O", 0.5447, 0.8959, 0.118], ["O", 0.9056, 0.7129, 0.7109], ["O", 0.1516, 0.4193, 0.1137], ["Hf", 0.5377, 0.8489, 0.802], ["Ta", 0.9339, 0.5199, 0.7482], ["Hf", 0.985, 0.6969, 0.2808], ["O", 0.4971, 0.0344, 0.8322], ["O", 0.6788, 0.2045, 0.3338], ["O", 0.4028, 0.1706, 0.3962], ["O", 0.9364, 0.7137, 0.465], ["O", 0.4221, 0.2258, 0.932], ["O", 0.6872, 0.7968, 0.7177], ["Ta", 0.7062, 0.596, 0.9644]]}, "structure_after_r2scan": {"lattice_angstrom": [[11.043, -0.019, 0.063], [-0.019, 11.237, 0.131], [0.063, 0.131, 11.173]], "sites_fractional": [["O", 0.8025, 0.7395, 0.9382], ["Hf", 0.7724, 0.1616, 0.1914], ["Hf", 0.5501, 0.3105, 0.0413], ["Hf", 0.7151, 0.3848, 0.5474], ["O", 0.2114, 0.2474, 0.7892], ["O", 0.8567, 0.8, 0.239], ["O", 0.1667, 0.7405, 0.64], ["Hf", 0.7419, 0.8513, 0.0819], ["Hf", 0.2587, 0.3041, 0.9745], ["Ta", 0.2933, 0.751, 0.3224], ["O", 0.4245, 0.3751, 0.7578], ["O", 0.4638, 0.4803, 0.2907], ["Hf", 0.8802, 0.0689, 0.5678], ["Ta", 0.3281, 0.7308, 0.6003], ["O", 0.8099, 0.5253, 0.0793], ["O", 0.6943, 0.3366, 0.1442], ["O", 0.1186, 0.8227, 0.3242], ["O", 0.0847, 0.4937, 0.6721], ["Hf", 0.5159, 0.2167, 0.7707], ["O", 0.6448, 0.2315, 0.8945], ["Ta", 0.4982, 0.023, 0.0143], ["Hf", 0.7398, 0.9033, 0.3743], ["O", 0.3073, 0.8422, 0.4608], ["O", 0.8429, 0.1771, 0.0119], ["O", 0.2667, 0.3392, 0.5537], ["O", 0.639, 0.6866, 0.0999], ["O", 0.3265, 0.5942, 0.0837], ["O", 0.7363, 0.5675, 0.7947], ["O", 0.7919, 0.0608, 0.7421], ["Hf", 0.5449, 0.5148, 0.7574], ["O", 0.5563, 0.3367, 0.487], ["O", 0.5839, 0.4646, 0.9463], ["Ta", 0.2295, 0.901, 0.0115], ["O", 0.4625, 0.7151, 0.2719], ["O", 0.3397, 0.0341, 0.0657], ["O", 0.6422, 0.3617, 0.7098], ["O", 0.1638, 0.0075, 0.8855], ["Hf", 0.8174, 0.2126, 0.8369], ["O", 0.9922, 0.9495, 0.7138], ["O", 0.6648, 0.9231, 0.9254], ["O", 0.8361, 0.5236, 0.5888], ["O", 0.3646, 0.5842, 0.698], ["Ta", 0.5635, 0.1666, 0.4549], ["O", 0.7736, 0.2182, 0.5437], ["O", 0.1366, 0.1994, 0.0591], ["O", 0.3014, 0.8177, 0.1594], ["Hf", 0.0785, 0.2734, 0.2129], ["O", 0.0407, 0.9714, 0.4904], ["O", 0.4247, 0.8373, 0.6751], ["Hf", 0.7612, 0.6943, 0.5823], ["O", 0.8989, 0.3055, 0.2473], ["O", 0.7037, 0.4867, 0.3658], ["Ta", 0.25, 0.2085, 0.458], ["O", 0.9388, 0.5205, 0.2959], ["O", 0.865, 0.0439, 0.379], ["O", 0.0453, 0.6622, 0.1215], ["O", 0.1346, 0.1355, 0.3399], ["O", 0.6014, 0.5737, 0.5845], ["O", 0.7411, 0.9849, 0.1993], ["Hf", 0.303, 0.4691, 0.2241], ["O", 0.8185, 0.8886, 0.5483], ["O", 0.2264, 0.4576, 0.8879], ["O", 0.2307, 0.102, 0.5941], ["O", 0.6714, 0.7354, 0.424], ["O", 0.9962, 0.5688, 0.8905], ["Hf", 0.456, 0.7264, 0.081], ["Hf", 0.0354, 0.989, 0.3109], ["Hf", 0.0024, 0.0698, 0.0109], ["Ta", 0.8032, 0.4474, 0.2329], ["O", 0.405, 0.8524, 0.9498], ["O", 0.6068, 0.9994, 0.4299], ["Hf", 0.5437, 0.5935, 0.3959], ["O", 0.8857, 0.37, 0.7851], ["O", 0.209, 0.337, 0.3243], ["Hf", 0.1407, 0.593, 0.9973], ["O", 0.5865, 0.1366, 0.1017], ["Hf", 0.0167, 0.818, 0.5801], ["O", 0.9643, 0.1101, 0.1863], ["O", 0.3783, 0.6344, 0.4671], ["O", 0.5435, 0.6778, 0.8863], ["Hf", 0.2518, 0.4302, 0.7077], ["O", 0.5346, 0.1331, 0.6203], ["O", 0.0121, 0.1768, 0.6226], ["Hf", 0.8336, 0.8816, 0.8063], ["O", 0.1027, 0.947, 0.1176], ["O", 0.3801, 0.3488, 0.1059], ["O", 0.9957, 0.1576, 0.8499], ["O", 0.8903, 0.9354, 0.9731], ["O", 0.2053, 0.6079, 0.3106], ["O", 0.1872, 0.758, 0.9396], ["Ta", 0.122, 0.1109, 0.7354], ["O", 0.5506, 0.8917, 0.117], ["O", 0.9077, 0.7229, 0.7074], ["O", 0.1481, 0.4184, 0.1104], ["Hf", 0.5377, 0.8526, 0.8088], ["Ta", 0.9347, 0.5242, 0.7432], ["Hf", 0.9946, 0.689, 0.2854], ["O", 0.492, 0.0348, 0.8378], ["O", 0.6723, 0.2053, 0.3293], ["O", 0.3983, 0.1654, 0.3967], ["O", 0.9319, 0.7113, 0.4672], ["O", 0.4188, 0.2206, 0.9352], ["O", 0.6848, 0.8045, 0.716], ["Ta", 0.7095, 0.599, 0.9614]]}, "run_times": ["r²SCAN and HSE06 on the channel's crystal in our DFT code (8 atoms): 120 s on 16 vCPUs (Intel Xeon).", "melt, quench and vibrations of the glass with PET-MAD, 6 runs (104 atoms): 1,465 to 3,469 s each on 4 vCPUs (AMD EPYC, Intel Xeon).", "r²SCAN relaxation of the glass in our DFT code, 6 runs (104 atoms): 164 to 480 s each on 16 vCPUs (AMD EPYC).", "levels of the glass in our DFT code, once with HSE06 and twice with dielectric-dependent PBE0, 6 runs (104 atoms): 425 to 805 s each on 16 vCPUs (AMD EPYC, Intel Xeon).", "melt and quench of the insulator on the channel with PET-MAD, 10 runs (211 atoms): 519 to 1,513 s each on 16 vCPUs (AMD EPYC, Intel Xeon).", "r²SCAN relaxation of the stack in our DFT code, 10 runs (211 atoms): 161 to 414 s each on 16 vCPUs (AMD EPYC, Intel Xeon)."]}